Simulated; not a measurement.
{"formula": "Ca4Ag2AuZn", "space_group": "R-3m", "property": "Mössbauer parameters", "of": {"nucleus": "197Au"}, "method": {"name": "r²SCAN", "program": "dft", "known_error": "Those of linear gold(I) were 11 to 38% too small, and those of square-planar gold(III) up to 1.9 mm/s off, most of all where the measured one is near zero."}, "notes": ["Spin–orbit coupling is left out, which can move the gradients at and beside Au. In our tests it moved some heavy elements' by next to nothing, and Bi's in Bi₂Se₃ by over half.", "The line was fitted to shifts from −1.47 to +2.45 mm/s, so one outside that range may be further off."], "structure": {"cell": {"a": 5.169, "c": 25.296}, "sites": [["Ca", "6c", 0, 0, 0.123], ["Ca", "6c", 0, 0, 0.3732], ["Ag", "6c", 0, 0, 0.2468], ["Au", "3a", 0, 0, 0], ["Zn", "3b", 0, 0, 0.5]], "relaxed_in": "r²SCAN", "starting_structure": "a calculated one from the Alexandria database"}, "values": {"sites": {"Au": {"isomer_shift_mm_per_s": null, "quadrupole_splitting_mm_per_s": 0.19, "Vzz_1e21_V_per_m2": 1.8, "asymmetry": 0, "Vzz_axis": "along c (towards a neighbouring Ca)"}}}, "ground_state": {"method": "r²SCAN", "program": "dft", "energy_above_hull_meV_per_atom": 50, "magnetic_order": "none"}, "notes_on_the_results": {"notes": ["The parameters are for atoms at rest. Velocities are for the γ ray of 77.3 keV. The splitting has the sign of eQVzz, for the ground level's tabulated quadrupole moment Q of +547 mb (Stone, IAEA, INDC(NDS)-0833, 2021).", "At Au the isomer shift comes out as +6.46 mm/s.", "At Au, a coarser mesh of k-points changes the quadrupole splitting by 0.01 mm/s.", "By Löwdin's projections in the DFT code, Au's d orbitals hold 9.70 electrons, and dxy + dx²−y² − (dxz + dyz)/2 − dz² is 0.00, with z along the axis of Vzz. These counts move charge from anions to cations, so they compare only between sites with like neighbours, and to about 0.03 electron. A positive imbalance makes Vzz more positive, but uneven p orbitals, which aren't counted, often outweigh it.", "The isomer shift is against a source in Pt, from the density at the nucleus by a straight line that is fitted to the measured shifts of 12 sites. It misses those by nearly a fifth of their range, so the shift isn't given as a value."]}, "run_times": {"this_property": ["r²SCAN single point with electric field gradients (8 atoms, 2,048 k-points): 53 s on 4 vCPUs (Intel Xeon).", "r²SCAN single point with electric field gradients on a coarser k-mesh as a check (8 atoms, 1,323 k-points): 36 s on 4 vCPUs (Intel Xeon).", "r²SCAN single point (8 atoms, 500 k-points): 38 s on 4 vCPUs (Intel Xeon).", "Together these used 8.5 vCPU-minutes."]}}